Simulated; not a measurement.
{"formula": "LiMo2O5(AsO4)", "space_group": "Pmmn", "property": "electronic permittivity and Born charges", "method": {"name": "HSE06 perturbation theory, with the ions held, on the structure from r²SCAN", "program": "dft", "known_error": "In our tests of HSE06 on 19 crystals without moments, the electronic permittivity was typically 2% from the measured one, and at worst 35% too low."}, "notes": ["The indices and the reflectance, at normal incidence, hold well below the gap and above the vibrations, and the polarisability is by Clausius and Mossotti's relation. A single permittivity is a mean over directions, and the single index and the reflectance follow from the mean electronic permittivity. The principal indices are listed lowest first, and the birefringence is their spread.", "Tensors have x along a and y in the plane of a and b, and a Born tensor is that of the atom at its site's listed position, with a row for each direction of the field. An element's sites are numbered in the structure's order.", "The structure's stability wasn't tested in HSE06.", "The remaining notes are on the crystal's structure and ground state.", "In a wide-gap oxide of Ti, V, Nb, Ta, Mo or W, the gap in r²SCAN is typically 0 to 15% below the measured edge of absorption, by our tests."], "values": {"electronic_permittivity": 3.16, "refractive_index": 1.78, "principal_refractive_indices": [1.692, 1.775, 1.864], "birefringence": 0.172, "reflectance_below_the_gap": 0.078, "electronic_polarisability_Å3_per_formula_unit": 18.4, "electronic_permittivity_tensor": [[3.15, 0, 0], [0, 3.47, 0], [0, 0, 2.86]], "born_charges_e": [{"site": "Li", "mean": 1.55, "tensor": [[1.69, 0, 0], [0, 1.47, 0], [0, 0, 1.5]]}, {"site": "Mo", "mean": 4.87, "tensor": [[4.75, 0, 0], [0, 5.79, 1.91], [0, -0.06, 4.07]]}, {"site": "As", "mean": 4.11, "tensor": [[4.39, 0, 0], [0, 4.3, 0], [0, 0, 3.64]]}, {"site": "O1", "mean": -2.27, "tensor": [[-0.69, 0, 0], [0, -4.38, 0], [0, 0, -1.74]]}, {"site": "O2", "mean": -1.91, "tensor": [[-0.92, 0, 0], [0, -2.35, 1.95], [0, 1.26, -2.47]]}, {"site": "O3", "mean": -1.92, "tensor": [[-2.68, 0, -1.14], [0, -1.63, 0], [-0.97, 0, -1.45]]}, {"site": "O4", "mean": -1.37, "tensor": [[-1.93, 0.73, 0.59], [0.86, -1.25, -0.21], [0.59, -0.31, -0.92]]}]}, "structure": {"origin_choice": 2, "cell": {"a": 5.462, "b": 7.585, "c": 8.892}, "sites": [["Li", "2a", 0.25, 0.25, 0.1082], ["Mo", "4e", 0.25, 0.0398, 0.7617], ["As", "2b", 0.25, 0.75, 0.4566], ["O", "2a", 0.25, 0.25, 0.883], ["O", "4e", 0.25, 0.562, 0.5592], ["O", "4f", 0.007, 0.25, 0.6459], ["O", "8g", 0.0055, 0.5683, 0.8348]], "relaxed_in": "r²SCAN", "starting_structure": "a measured one from the Crystallography Open Database"}, "ground_state": {"method": "r²SCAN", "program": "dft", "energy_above_hull_meV_per_atom": 19, "magnetic_order": "none"}, "run_times": {"this_property": ["HSE06 single point (26 atoms, 8 k-points): 13 s on 16 vCPUs (Intel Xeon).", "HSE06 DFPT permittivity and Born charges with their ground state (26 atoms, 8 k-points, further k-points of its own for the field's response): 81 s on 16 vCPUs (AMD EPYC).", "Together these used 25 vCPU-minutes."]}}